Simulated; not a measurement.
{"formula": "TiCuAuZn", "space_group": "F-43m", "property": "optical response and colour of a metal", "method": {"name": "r²SCAN", "program": "dft", "known_error": "In our tests on 21 metals, its reflectance near 633 nm missed the measured one by 4 percentage points in the median, but by 19 to 28 in copper, TiN and AuAl₂, and in an earlier test by 38 in VN."}, "notes": ["The spectrum is that of independent particles, without local fields or spin–orbit coupling. The free electrons' damping isn't calculated, but taken as 0.1 eV. The transitions between bands are smeared by 0.1 eV, and their lifetimes, which would smooth peaks and dips, are left out.", "A reflectance is a flat surface's at normal incidence, and the colour is that of its mirror reflection in daylight. They and ε are means over polarisations. The film is free-standing and has that mean ε, and the sunlight is AM1.5G. The sphere is far smaller than the wavelength, and a value for a range is a mean over photon energy. The dip is the lowest clear local minimum from 390 to 750 nm, and its place is only rough.", "r²SCAN puts the filled d bands of Cu and Au too high, so any transitions from them begin too low, in a true metal by some tenths of an eV.", "The lowest plasmon is taken as the first energy at which ε₁ rises through zero with an ε₂ under 2, or under 5 if that zero is sharp. The strongest peak of energy loss can lie far higher. Over 8 eV ε₁ often grazes zero, so the plasmon can be many eV wide, and another zero could have counted. Its energy hasn't been tested against measurement."], "structure": {"cell": {"a": 6.175}, "sites": [["Ti", "4a", 0, 0, 0], ["Cu", "4c", 0.25, 0.25, 0.25], ["Au", "4d", 0.75, 0.75, 0.75], ["Zn", "4b", 0.5, 0.5, 0.5]], "relaxed_in": "r²SCAN", "starting_structure": "a calculated one from the Alexandria database"}, "values": {"unscreened_plasma_energy_of_free_electrons_eV": 3.76, "lowest_plasmon_eV": 13.54, "interband_onset_eV": 0.46, "reflectance_percent": {"450 nm": 41, "550 nm": 39, "633 nm": 47, "650 nm": 47}, "permittivity_at_633_nm": {"ε1": 1.1, "ε2": 14}, "dip_in_reflectance": {"wavelength_nm": 500, "reflectance_percent": 37}, "interband_ε2": {"0.5 eV": 2.4, "0.75 eV": 44, "1 eV": 48, "1.25 eV": 34, "1.5 eV": 19, "2 eV": 14, "3 eV": 12, "5 eV": 9.0}, "colour_CIELAB": {"L*": 70, "a*": 7, "b*": 2, "C*": 7}, "sunlight_absorbed_by_an_opaque_piece_percent": 48, "daylight_through_a_10_nm_film_percent": 37, "absorption_of_a_small_sphere_in_water_um2_per_um3": {"400 to 700 nm": 15, "700 to 1350 nm": 6.0}, "mean_interband_ε2_from_800_to_2500_nm": 33}, "ground_state": {"method": "r²SCAN", "program": "dft", "energy_above_hull_meV_per_atom": 28, "magnetic_order": "none"}, "notes_on_the_results": {"notes": ["The mean ε₁ first rises through zero at 0.50 eV, but with an ε₂ of 13 that is too damped to count as a plasmon. The lowest zero that is sharp, or has little loss, is the plasmon at 13.54 eV.", "Up to 8 eV, the mean ε₂ of the transitions between bands has local peaks of 49 at 0.9 eV, 19 at 3.8 eV and 12 at 5.8 eV. It first reaches 1 at 0.46 eV. A clear window, in which it stays under 1 just above the plasmon, is looked for only where the plasmon lies under 5 eV.", "Between 0.5 and 5 eV, a small sphere of it in water absorbs with its most prominent peak at 3.21 eV, where its cross-section for each volume is 19 μm² per μm³ and ε is 4.8 + 12i. By 5 eV that cross-section has risen further, to 52. The sphere's plasmon needs ε₁ near −3.5 and a small ε₂."]}, "run_times": {"this_property": ["r²SCAN single point with independent-particle optics (4 atoms, 1,024 k-points, 56 bands, k·p interpolation between the k-points): 23 s on 4 vCPUs (AMD EPYC)."]}}